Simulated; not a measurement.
{"formula": "Na2UF6", "space_group": "P-3", "property": "spontaneous polarisation and its reversal", "method": {"name": "the symmetry of the structure as r²SCAN+U (U = 1 eV on uranium) relaxed it, within 0.03 Å", "program": "dft", "known_error": "A shallow polar well can be lost in this method, as that of SbSI, a real ferroelectric, was in our tests."}, "notes": ["The values leave out spin–orbit coupling.", "The remaining notes are on the crystal's structure and ground state.", "The ground state's moments on uranium are the spins alone, without the orbital moments that spin–orbit coupling brings. The real moments on uranium, and their order, may be quite different, or they may vanish.", "In our tests on UO₂, CeO₂ and CeF₃, the gap in r²SCAN+U was about 1 to 3 eV too narrow (against the measured gaps in Chen and Kaltsoyannis, J. Phys. Chem. C 126, 11426, 2022; Lukens et al., Chemical Science, 2023; and Itoh et al., Journal of Luminescence, 2009).", "With spin–orbit coupling a gap in r²SCAN+U is usually too narrow, so it needn't be nearer the real one than the gap without.", "r²SCAN+U can choose the wrong magnetic order, or give one to a crystal that really has none."], "caution": "The crystal's structure or ground state is in some doubt; see the notes after the results.", "structure": {"cell": {"a": 6.085, "c": 7.165}, "sites": [["Na", "1a", 0, 0, 0], ["Na", "1b", 0, 0, 0.5], ["Na", "2d", "1/3", "2/3", 0.1255], ["U", "2d", "1/3", "2/3", 0.6428], ["F", "6g", 0.0841, 0.3917, 0.393], ["F", "6g", 0.0925, 0.384, 0.8559]], "relaxed_in": "r²SCAN+U (U = 1 eV on uranium)", "starting_structure": "a measured one from the Crystallography Open Database"}, "values": {"spontaneous_polarisation_μC_per_cm2": 0}, "ground_state": {"method": "r²SCAN+U", "program": "dft", "energy_above_hull_meV_per_atom": 0, "magnetic_order": "antiferromagnetic", "kind_of_order_is_decided_in_this_method": false}, "notes_on_the_results": {"notes": ["The polar starting structure relaxes into one that isn't polar, and so has nothing to reverse.", "The remaining notes are on the crystal's structure and ground state.", "The crystal's relaxation began in space group P3 with 18 atoms in the primitive cell, and ended within 0.03 Å of the higher symmetry of space group P-3.", "The magnetic order is undecided, since the lowest states are too close to rank with confidence.", "The gap depends on the order: in r²SCAN+U and on the same k-points, another state, with a net moment of 2.0 μB per formula unit, has a gap that is 0.14 eV narrower."]}}